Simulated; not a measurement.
{"series": "the passivants of one O vacancy (at O234, a vacancy of O) in a stack of Al₂O₃ on Al₀.₂₅Ga₀.₇₅N(0001), by the passivant", "what_changes": "the passivant", "about": "These values are gathered from the members' own records, and the series may have further members that aren't given here. A pair of members is compared in the methods that have both. The methods disagree on it if two put it in opposite orders, each by more than any stated margin, and it's otherwise too close to tell if one is within that margin. Signs are counted likewise. A percentage is null where the mean size is within the margin. Agreement between methods doesn't show that they're right.", "quantities": [{"quantity": "the binding energy against the free atoms or radicals, in eV, with the Fermi level at mid-gap in Al₀.₂₅Ga₀.₇₅N", "methods_and_checks": ["Plane-wave PAW DFT, with waves that fade out about a cutoff of 510 eV and end at 561, the one k-point (¼, ¼, ¼) and 0.01 eV of Gaussian smearing. The meta-GGA r²SCAN and the screened hybrid HSE06 each relaxed all the atoms, at a fixed lattice. The learned potential PET-MAD proposed the forms. Each defect is in its lowest held charge, and a group such as OH is whole unless a note says otherwise. A layer's band edges are calculated apart, in the same functional on a k-mesh, and lined up by the potential at its inner atoms. They are the bulk material's, and lack a thin layer's confinement, though a monolayer's are those of the lone sheet. A crystal's have r²SCAN's shift from spin–orbit coupling, which nothing else has, and a glass's lie in the tails of its bands. Against 10 measured activation energies of H₂'s reaction with dangling bonds and of the H's loss, with zero-point terms, HSE06 was 0.35 eV off on average (16% of their size). That missed our marks, but beat predicting no change between like cases. The others' mean misses were: HISS 0.36 eV (17%), r²SCAN 0.39 eV (18%). At the Si and Ge of a channel, its barriers counted from H₂ in the gas were on average 0.33 eV too low (21%), and its energies to free an H atom 0.48 eV too high (18%). Some of the measured barriers count from H₂ dissolved in the oxide, which could move that first error by 0.1 eV (6%) either way. Those are all in Si, SiGe, SiC or SiO₂, and no other material's, passivant's or step's energy was checked. r²SCAN's anharmonic X–H stretches were on average 2.6% from 12 measured ones, some of them on free surfaces. That failed our check, as it did no better between like cases than predicting no change. Against 10 measured levels of dangling bonds at Si and SiC under SiO₂, HSE06 was 0.58 eV off on average (28% of the gap). That failed our check, as it did no better between like cases than predicting no change. On Si its +1/0 levels were on average 0.31 eV too low (28%), and its 0/−1 levels 0.13 eV too high (12%). On SiC those of a C adatom over a second-layer C, which may not be the measured centre, were 2.01 eV too high (62%). On the hollow site, which was tried afterwards, its +1/0 level was 0.43 eV too low (13%), and its 0/−1 level 0.92 eV too high (28%). Against 46 measured levels of main-group defects in bulk crystals, placed in the middle of such stacks' channels, HSE06 gave a value for 43, and was 0.13 eV off on average (7% of the gap). That missed our marks, but beat predicting no change between like cases. Against 24 measured levels of transition metals placed likewise, HSE06 was 0.18 eV off on average (13% of the gap). That passed our check. Against 9 measured levels in insulators, which are less surely assigned, HSE06 gave a value for 7, and was 0.54 eV off on average (8% of the insulator's calculated gap), mostly too low. That missed our marks, but beat predicting no change between like cases. Against 36 measured valence offsets at insulators, HSE06 was 0.73 eV off on average (36% of their size), mostly too low. That missed our marks, but beat predicting no change between like cases. HSE06's isotropic hyperfine couplings were a median of 22% from 9 measured ones. That missed our marks, but beat predicting no change between like cases. For Al₂O₃ on Al₀.₂₅Ga₀.₇₅N(0001), the HSE06 barrier for holes from Al₀.₂₅Ga₀.₇₅N into amorphous Al₂O₃, at its (0001) face, is 0.77 eV (77%) under the median of 2 laboratories' measurements. For Al₂O₃ on Al₀.₂₅Ga₀.₇₅N(0001), the HSE06 barrier for electrons from Al₀.₂₅Ga₀.₇₅N into amorphous Al₂O₃, at its (0001) face, is 0.64 eV (30%) under one laboratory's measurement. On Al₂O₃ on Al₀.₂₅Ga₀.₇₅N(0001): The disorder of so small a cell leaves a built-in field of about 0.6 V/nm in the film, in HSE06, which shifts its levels with depth. The Al₂O₃ has partly ordered, following the crystal, with its O in five planes, so it is no true glass, though its band edges are taken as the glass's."], "members": [{"member": "F", "note": "At mid-gap HSE06 has the charge +2 when bare, and +1 with the passivant. Bare: In HSE06 these atoms have left their sites in the clean stack, by up to 2.3 Å: in charge 0, Al189 and Al276. The energies and levels of such a charge include that rearrangement. With the passivant: In charge +1 the atoms ended in different forms in HSE06 and r²SCAN, so part of their difference is one of structure.", "HSE06": 3.94, "HISS": 4.1, "r²SCAN": 4.41}, {"member": "H", "note": "At mid-gap HSE06 has the charge +2 when bare, and +3 with the passivant. In HSE06's charge +3 the passivant has left the vacancy's neighbours, and bonds only to O164. That charge's energies and levels are those of the open vacancy with the passivant beside it. Bare: In HSE06 these atoms have left their sites in the clean stack, by up to 2.3 Å: in charge 0, Al189 and Al276. The energies and levels of such a charge include that rearrangement.", "HSE06": 1.85, "HISS": 1.92, "r²SCAN": 1.66}], "agreement": {"margin": 0.05, "all methods": {"on_each_member's_sign": {"agree": 2, "disagree": 0}, "on_each_pair's_order": {"agree": 1, "disagree": 0}}, "HISS against HSE06": {"on_each_member's_sign": {"agree": 2, "disagree": 0}, "on_each_pair's_order": {"agree": 1, "disagree": 0}, "mean_difference": 0.115, "mean_absolute_difference_as_percent_of_the_mean_size": 4.0, "mean_absolute_difference_in_changes_between_members_as_percent_of_their_mean_size": 4.3}, "r²SCAN against HSE06": {"on_each_member's_sign": {"agree": 2, "disagree": 0}, "on_each_pair's_order": {"agree": 1, "disagree": 0}, "mean_difference": 0.14, "mean_absolute_difference_as_percent_of_the_mean_size": 11.4, "mean_absolute_difference_in_changes_between_members_as_percent_of_their_mean_size": 31.6}}}, {"quantity": "the energy that passivation takes up, in eV, with atoms exchanged with their elements and the Fermi level at mid-gap in Al₀.₂₅Ga₀.₇₅N", "methods_and_checks": ["Plane-wave PAW DFT, with waves that fade out about a cutoff of 510 eV and end at 561, the one k-point (¼, ¼, ¼) and 0.01 eV of Gaussian smearing. The meta-GGA r²SCAN and the screened hybrid HSE06 each relaxed all the atoms, at a fixed lattice. The learned potential PET-MAD proposed the forms. Each defect is in its lowest held charge, and a group such as OH is whole unless a note says otherwise. A layer's band edges are calculated apart, in the same functional on a k-mesh, and lined up by the potential at its inner atoms. They are the bulk material's, and lack a thin layer's confinement, though a monolayer's are those of the lone sheet. A crystal's have r²SCAN's shift from spin–orbit coupling, which nothing else has, and a glass's lie in the tails of its bands. Against 10 measured activation energies of H₂'s reaction with dangling bonds and of the H's loss, with zero-point terms, HSE06 was 0.35 eV off on average (16% of their size). That missed our marks, but beat predicting no change between like cases. The others' mean misses were: HISS 0.36 eV (17%), r²SCAN 0.39 eV (18%). At the Si and Ge of a channel, its barriers counted from H₂ in the gas were on average 0.33 eV too low (21%), and its energies to free an H atom 0.48 eV too high (18%). Some of the measured barriers count from H₂ dissolved in the oxide, which could move that first error by 0.1 eV (6%) either way. Those are all in Si, SiGe, SiC or SiO₂, and no other material's, passivant's or step's energy was checked. r²SCAN's anharmonic X–H stretches were on average 2.6% from 12 measured ones, some of them on free surfaces. That failed our check, as it did no better between like cases than predicting no change. Against 10 measured levels of dangling bonds at Si and SiC under SiO₂, HSE06 was 0.58 eV off on average (28% of the gap). That failed our check, as it did no better between like cases than predicting no change. On Si its +1/0 levels were on average 0.31 eV too low (28%), and its 0/−1 levels 0.13 eV too high (12%). On SiC those of a C adatom over a second-layer C, which may not be the measured centre, were 2.01 eV too high (62%). On the hollow site, which was tried afterwards, its +1/0 level was 0.43 eV too low (13%), and its 0/−1 level 0.92 eV too high (28%). Against 46 measured levels of main-group defects in bulk crystals, placed in the middle of such stacks' channels, HSE06 gave a value for 43, and was 0.13 eV off on average (7% of the gap). That missed our marks, but beat predicting no change between like cases. Against 24 measured levels of transition metals placed likewise, HSE06 was 0.18 eV off on average (13% of the gap). That passed our check. Against 9 measured levels in insulators, which are less surely assigned, HSE06 gave a value for 7, and was 0.54 eV off on average (8% of the insulator's calculated gap), mostly too low. That missed our marks, but beat predicting no change between like cases. Against 36 measured valence offsets at insulators, HSE06 was 0.73 eV off on average (36% of their size), mostly too low. That missed our marks, but beat predicting no change between like cases. HSE06's isotropic hyperfine couplings were a median of 22% from 9 measured ones. That missed our marks, but beat predicting no change between like cases. For Al₂O₃ on Al₀.₂₅Ga₀.₇₅N(0001), the HSE06 barrier for holes from Al₀.₂₅Ga₀.₇₅N into amorphous Al₂O₃, at its (0001) face, is 0.77 eV (77%) under the median of 2 laboratories' measurements. For Al₂O₃ on Al₀.₂₅Ga₀.₇₅N(0001), the HSE06 barrier for electrons from Al₀.₂₅Ga₀.₇₅N into amorphous Al₂O₃, at its (0001) face, is 0.64 eV (30%) under one laboratory's measurement. On Al₂O₃ on Al₀.₂₅Ga₀.₇₅N(0001): The disorder of so small a cell leaves a built-in field of about 0.6 V/nm in the film, in HSE06, which shifts its levels with depth. The Al₂O₃ has partly ordered, following the crystal, with its O in five planes, so it is no true glass, though its band edges are taken as the glass's."], "members": [{"member": "F", "note": "At mid-gap HSE06 has the charge +2 when bare, and +1 with the passivant. Bare: In HSE06 these atoms have left their sites in the clean stack, by up to 2.3 Å: in charge 0, Al189 and Al276. The energies and levels of such a charge include that rearrangement. With the passivant: In charge +1 the atoms ended in different forms in HSE06 and r²SCAN, so part of their difference is one of structure.", "HSE06": -3.16, "HISS": -3.45, "r²SCAN": -3.55}, {"member": "H", "note": "At mid-gap HSE06 has the charge +2 when bare, and +3 with the passivant. In HSE06's charge +3 the passivant has left the vacancy's neighbours, and bonds only to O164. That charge's energies and levels are those of the open vacancy with the passivant beside it. Bare: In HSE06 these atoms have left their sites in the clean stack, by up to 2.3 Å: in charge 0, Al189 and Al276. The energies and levels of such a charge include that rearrangement.", "HSE06": 0.41, "HISS": 0.34, "r²SCAN": 0.68}], "agreement": {"margin": 0.05, "all methods": {"on_each_member's_sign": {"agree": 2, "disagree": 0}, "on_each_pair's_order": {"agree": 1, "disagree": 0}}, "HISS against HSE06": {"on_each_member's_sign": {"agree": 2, "disagree": 0}, "on_each_pair's_order": {"agree": 1, "disagree": 0}, "mean_difference": -0.18, "mean_absolute_difference_as_percent_of_the_mean_size": 10.1, "mean_absolute_difference_in_changes_between_members_as_percent_of_their_mean_size": 6.2}, "r²SCAN against HSE06": {"on_each_member's_sign": {"agree": 2, "disagree": 0}, "on_each_pair's_order": {"agree": 1, "disagree": 0}, "mean_difference": -0.06, "mean_absolute_difference_as_percent_of_the_mean_size": 18.5, "mean_absolute_difference_in_changes_between_members_as_percent_of_their_mean_size": 18.5}}}]}